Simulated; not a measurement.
{"formula": "KBaB5O9", "space_group": "P2_1/c", "property": "the gap and the moments in a hybrid functional", "method": {"name": "a hybrid functional, starting from the crystal as relaxed in r²SCAN", "program": "dft", "settings": {"hybrid": "r2SCANh"}, "run_in": "r²SCANh", "as_run": ["The DFT code calculated the crystal as relaxed in r²SCAN, with no atom moved, in r²SCANh, which has 10% exact exchange at every range, with the rest of exchange and correlation from r²SCAN."], "in_general": "Bands and any moments are made self-consistent in the hybrid from the ground state's magnetic order, with atoms held and without spin–orbit coupling. The less a crystal screens, the more exact exchange it needs. In our tests against 125 nonmagnetic solids' measured gaps, HSE06 was mostly nearer where PBE0 gave under 5 eV, which averaged 0.5 too wide. PBE0 was nearer above. Beyond 6.5 eV both fell short. The DFT code gives the levels and the moments, and our own scripts find the band edges among them."}, "notes": ["The DFT code calculated the crystal as relaxed in r²SCAN, with no atom moved, in r²SCANh, which has 10% exact exchange at every range, with the rest of exchange and correlation from r²SCAN."], "values": {"band_gap_by_r²SCANh_in_eV": 6.49}, "structure": {"cell": {"a": 6.69, "b": 14.509, "c": 8.482, "beta": 104.49}, "sites": [["K", "4e", 0.0335, 0.0856, 0.3411], ["Ba", "4e", 0.4079, 0.7273, 0.4442], ["B", "4e", 0.0457, 0.1537, 0.8599], ["B", "4e", 0.0847, 0.2443, 0.6185], ["B", "4e", 0.2968, 0.5617, 0.729], ["B", "4e", 0.3313, 0.1155, 0.7288], ["B", "4e", 0.42, 0.548, 0.1739], ["O", "4e", 0.0078, 0.1848, 0.0156], ["O", "4e", 0.0147, 0.7305, 0.7604], ["O", "4e", 0.0912, 0.5744, 0.6964], ["O", "4e", 0.2456, 0.1891, 0.6038], ["O", "4e", 0.2595, 0.1299, 0.8733], ["O", "4e", 0.2828, 0.0256, 0.6529], ["O", "4e", 0.361, 0.6356, 0.1486], ["O", "4e", 0.3691, 0.0264, 0.2698], ["O", "4e", 0.4372, 0.6313, 0.7273]], "relaxed_in": "r²SCAN", "starting_structure": "a measured one from the Crystallography Open Database"}, "notes_on_the_results": {"notes": ["Band gap (r²SCANh): 6.49 eV, indirect, from a point near k = (0.26, 0, 0.13) to Γ. At their nearest, the two edges' k-points lie 0.30 Å⁻¹ apart. The least direct gap is 6.51 eV, at Γ. r²SCAN's own gap is 5.62 eV, and its least direct gap is 5.64 eV. Here k is in the reciprocal axes of the conventional cell."]}, "run_times": {"this_calculation": ["r²SCANh single point with band energies (64 atoms, 8 k-points, bands at 5 k-points): 61 s on 32 vCPUs (AMD EPYC)."]}}